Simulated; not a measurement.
{"formula": "Ta3RuB7", "space_group": "Cmcm", "property": "optical response and colour of a metal", "method": {"name": "r²SCAN", "program": "dft", "known_error": "In our tests on 21 metals, its reflectance near 633 nm missed the measured one by 4 percentage points in the median, but by 19 to 28 in copper, TiN and AuAl₂, and in an earlier test by 38 in VN."}, "notes": ["The spectrum is that of independent particles, without local fields or spin–orbit coupling. The free electrons' damping isn't calculated, but taken as 0.1 eV. The transitions between bands are smeared by 0.1 eV, and their lifetimes, which would smooth peaks and dips, are left out.", "A reflectance is a flat surface's at normal incidence, and the colour is that of its mirror reflection in daylight. They and ε are means over polarisations. The film is free-standing and has that mean ε, and the sunlight is AM1.5G. The sphere is far smaller than the wavelength, and a value for a range is a mean over photon energy.", "The lowest plasmon is taken as the first energy at which ε₁ rises through zero with an ε₂ under 2, or under 5 if that zero is sharp."], "structure": {"cell": {"a": 3.242, "b": 14.362, "c": 8.869}, "sites": [["Ta", "4c", 0, 0.2487, 0.25], ["Ta", "8f", 0, 0.3911, 0.5549], ["Ru", "4c", 0, 0.4511, 0.25], ["B", "4c", 0, 0.0734, 0.25], ["B", "8f", 0, 0.0136, 0.5914], ["B", "8f", 0, 0.1346, 0.6492], ["B", "8f", 0, 0.2281, 0.5344]], "relaxed_in": "r²SCAN", "starting_structure": "a calculated one from the Alexandria database"}, "values": {"unscreened_plasma_energy_of_free_electrons_eV": 4.09, "least_unscreened_plasma_energy_over_polarisations_eV": 3.72, "polarisation_of_plasmon_and_onset": "along c", "lowest_plasmon_eV": null, "interband_onset_eV": null, "reflectance_percent": {"450 nm": 56, "550 nm": 63, "633 nm": 64, "650 nm": 64}, "permittivity_at_633_nm": {"ε1": -5.8, "ε2": 31}, "interband_ε2": {"0.5 eV": 79, "0.75 eV": 64, "1 eV": 58, "1.25 eV": 50, "1.5 eV": 39, "2 eV": 30, "3 eV": 16, "5 eV": 9.1}, "plasmonic_quality_−ε1/ε2_at_633_nm": 0.19, "colour_CIELAB": {"L*": 83, "a*": -1, "b*": 6, "C*": 6}, "sunlight_absorbed_by_an_opaque_piece_percent": 36, "daylight_through_a_10_nm_film_percent": 16, "width_of_hyperbolic_range_eV": 0.0, "absorption_of_a_small_sphere_in_water_um2_per_um3": {"400 to 700 nm": 13, "700 to 1350 nm": 3.3}, "mean_interband_ε2_from_800_to_2500_nm": 57}, "ground_state": {"method": "r²SCAN", "program": "dft", "energy_above_hull_meV_per_atom": 113, "magnetic_order": "none"}, "notes_on_the_results": {"notes": ["The free electrons' plasma energy is 4.09 eV (4.1 along a, 3.7 along b and 4.4 along c). The plasmon is given for light polarised along c, where the crystal conducts best. That polarisation's ε₁ first rises through zero at 0.80 eV, but with an ε₂ of 56 that is too damped to count as a plasmon. That polarisation has no plasmon up to 24 eV.", "For light polarised along c, the ε₂ of the transitions between bands is already over 1 at 0.3 eV, the lowest energy that is looked at, so no onset is given.", "The absorption of a small sphere of it in water has no strong, clear peak between 0.5 and 5 eV, but rises to 46 μm² per μm³ by 5 eV. The sphere's plasmon needs ε₁ near −3.5 and a small ε₂.", "From 3.56 eV to 4.31 eV, ε₁ is negative for one polarisation and positive for another, and that is the widest of several such stretches. But to count as hyperbolic it has to be larger in size than ε₂ in both, and no such range is 0.05 eV wide. Within that stretch it comes nearest at 3.84 eV, where ε is 1.5 + 11i along a, −1.3 + 10i along b and −1.4 + 9.7i along c."]}, "run_times": {"this_property": ["r²SCAN single point with independent-particle optics (22 atoms, 375 k-points, 190 bands, k·p interpolation between the k-points): 77 s on 16 vCPUs (Intel Xeon)."]}}